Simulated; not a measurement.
{"formula": "CuCo2F6", "space_group": "P4_2/mnm", "property": "band gap and magnetic moments under pressure", "method": {"name": "r²SCAN+U (U = 2.3 eV on Co), from cells of slightly less and more volume with the shape and atoms relaxed, at 0 K", "program": "dft", "known_error": "In our tests of r²SCAN on nine mostly stiff crystals without moments, the gap's dE/d ln V was on average 1.0 eV from the measured one and its dE/dP 7 meV per GPa, though a soft crystal's error per GPa can be many times that, and those tests say nothing of a magnet's slopes."}, "notes": ["The remaining notes are on the crystal's structure and ground state.", "r²SCAN+U can choose the wrong magnetic order, or give one to a crystal that really has none."], "caution": "Some of these results are doubtful; see the notes after them.", "values": {"gap_slope_with_pressure_meV_per_GPa": 2.2, "gap_slope_with_log_volume_eV": -0.26, "least_direct_gap_slope_with_log_volume_eV": -0.41, "log_moment_slope_with_log_volume": 0.07, "hydrostatic_bulk_modulus_GPa": 120}, "structure": {"cell": {"a": 4.616, "c": 9.682}, "sites": [["Cu", "2a", 0, 0, 0], ["Co", "4e", 0, 0, 0.3332], ["F", "4f", 0.2948, 0.2948, 0], ["F", "8j", 0.3031, 0.3031, 0.3315]], "relaxed_in": "r²SCAN+U (U = 2.3 eV on Co)", "starting_structure": "a calculated one from the Alexandria database"}, "ground_state": {"method": "r²SCAN+U", "program": "dft", "energy_above_hull_meV_per_atom": 15, "band_gap_eV": 0.92, "magnetic_order": "antiferromagnetic"}, "notes_on_the_results": {"notes": ["With 2% less and more volume (steps of 0.02 in ln V), and the shape and atoms relaxed, in the same magnetic order, the pressure changes by +2.51 and −2.29 GPa, which is a bulk modulus of 120 GPa. Each 1% of volume changes a by 0.39% and c by 0.22%.", "The r²SCAN+U gap changes by +6 meV when squeezed and by −5 meV when stretched, so dE/d ln V is −0.26 eV and dE/dP is 2.2 meV per GPa.", "The least direct gap changes by +9 meV when squeezed and by −8 meV when stretched, so its dE/d ln V is −0.41 eV and its dE/dP is 3.5 meV per GPa.", "The integral of the spin density's size, which is 0.75 μB per atom, changes by −0.14% when squeezed and by +0.13% when stretched, so d ln m/d ln V is 0.07.", "In this method a strain lowers the structure's energy, so it is mechanically unstable, and these results are for it with its symmetry kept.", "A slope of under 1 eV in the volume is within the method's error, so even its sign is unsure.", "The remaining notes are on the crystal's structure and ground state.", "The crystal has moments on Cu, which has no U, and in our tests on such compounds the gap in r²SCAN+U was typically a third of HSE06's."]}, "run_times": {"this_property": ["r²SCAN+U relaxation in a fixed cell, 5 runs (18 atoms, 192 k-points, spin-polarised): from 17 s (1 step) to 26 s (3 steps) on 16 vCPUs (AMD EPYC), summing to 1.9 min.", "r²SCAN+U single point with band energies, 3 runs (18 atoms, 192 k-points, bands at 42 k-points, spin-polarised): 17 to 19 s each on 16 vCPUs (AMD EPYC), summing to 55 s.", "Together these used 45 vCPU-minutes."]}}